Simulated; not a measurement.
{"formula": "BaSrCu4V4O16", "space_group": "I-42d", "property": "altermagnetism and spin splitting", "method": {"name": "r²SCAN+U (U = 3 eV on Cu and 1 eV on V)", "program": "dft", "known_error": "Its classing of a given order agreed with a second analysis for all 137 antiferromagnets in our tests, and r²SCAN overstated the largest splitting by 40% in the one metal that we set against photoemission (Yang et al., arXiv:2405.12575)."}, "notes": ["These values belong to the calculated collinear order, which may well not be the real one, and another order would have others.", "The remaining notes are on the crystal's structure and ground state.", "In our tests on ten oxides and oxychlorides of divalent Cu, the gap in r²SCAN with a U missed measured ones by 0.4 eV on average, and was from 1.0 too narrow to 0.4 too wide.", "r²SCAN+U can choose the wrong magnetic order, or give one to a crystal that really has none."], "caution": "Some of these results are doubtful; see the notes after them.", "values": {"is_altermagnet": true, "largest_spin_moment_within_a_sphere_μB": 0.71, "wave_type": "d", "mean_splitting_in_the_top_1_eV_of_filled_states_eV": 0.013, "mean_splitting_in_the_bottom_1_eV_of_empty_states_eV": 0.015, "largest_splitting_in_those_filled_states_eV": 0.08, "is_clearly_below_other_sorts_of_order": false, "best_other_order_less_best_altermagnet_meV_per_magnetic_atom": 0.0}, "structure": {"cell": {"a": 12.754, "c": 8.065}, "sites": [["Ba", "4a", 0, 0, 0], ["Sr", "4b", 0, 0, 0.5], ["Cu", "16e", 0.1605, 0.1744, 0.7559], ["V", "8d", 0.0559, 0.25, 0.125], ["V", "8d", 0.5932, 0.25, 0.125], ["O", "16e", 0.0159, 0.6571, 0.542], ["O", "16e", 0.0203, 0.6611, 0.0198], ["O", "16e", 0.1318, 0.1797, 0.9899], ["O", "16e", 0.1719, 0.6819, 0.7683]], "relaxed_in": "r²SCAN+U (U = 3 eV on Cu and 1 eV on V)", "starting_structure": "a calculated one from the Materials Project"}, "ground_state": {"method": "r²SCAN+U", "program": "dft", "energy_above_hull_meV_per_atom": 7, "magnetic_order": "antiferromagnetic"}, "notes_on_the_results": {"notes": ["In the calculated order, spins are parallel out to 2.86 Å, and opposed in all of the Cu–Cu pairs at 2.98 Å. The real crystal's pattern can be another.", "It is an altermagnet, of d-wave type. No translation or inversion takes one spin's atoms to the other's, but a twofold rotation does. So the two spins' bands are split, with a sign that changes across two surfaces through Γ. Of the orders that were searched, the best that isn't an altermagnet lies within 0.5 meV per Cu of it, which is too close to rank. That compares the best order of each sort on the structure and k-points of the search's rougher runs, and so leaves out what each gains by relaxing. The two oppose about the same shares of the near pairs of spins, so a list of orders by those shares may show them as one. An order that alternates from cell to cell is no altermagnet. For each of the 4 distinct ways to double the cell, the one that is most like this order was also run, with no atom moved from this order's own relaxed structure. The lowest of those, which alternates across the (110) planes, lies within 0.5 meV per Cu of it, which is too close to rank. The energy that is given for the best other order counts the lowest of the doubled cells too.", "The splittings leave out spin–orbit coupling, and are between each band and the same band of the other spin at its k-point. A mean splitting is over a mesh of 251 k-points that is skewed to keep off the planes where symmetry allows no splitting. The largest splitting found in the top 1 eV of the filled states is 0.080 eV, between −0.11 and −0.04 eV from the valence top, at a point near k = (0.25, 0.25, 0.5). Bands are paired in order of energy, which understates a splitting where they cross. Here k is in the reciprocal axes of the conventional cell."]}, "run_times": {"this_property": ["r²SCAN+U single point with band energies (52 atoms, 81 k-points, bands at 125 k-points, spin-polarised): 11 min on 16 vCPUs (Intel Xeon).", "r²SCAN+U single point, 5 runs (spin-polarised): from 62 s to 6.7 min (both of those: 104 atoms, 16 k-points) on 16 vCPUs, summing to 14 min.", "Together these used 6.6 vCPU-hours."]}}